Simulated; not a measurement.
{"property": "formation energy and charge levels of a defect in a 2D semiconductor or insulator", "host": "monolayer MoSe₂ (2H)", "formula": "MoSe2", "defect": "an adatom of Rb", "symbol": "Rb_ad", "series": ["Adatoms on monolayer MoSe₂, with what is put in changing", "Monolayers with Rb as an adatom, with the host changing"], "method": "Plane-wave PAW DFT in our DFT code, on a free-standing monolayer that repeats only in its plane, with no symmetry and no vibrations. r²SCAN+rVV10 made 68 rough relaxations in a cell of 48 sites at one k-point, from different sites, remade bonds, random moves and net spins, and from the lowest neutral shapes among 120 relaxations in a learned potential. The search had no starts from the learned potential PET-MAD. In 3,051 other cases its starts gave a neutral form over 0.1 eV (4% of a typical gap) below the other first starts' in 1.0%, and such a form of another defect in 2.4%. That test covered only neutral states. r²SCAN+rVV10 relaxed the lowest few at each charge in the main cell of 108 sites at Γ, and HSE06, which has no dispersion here, relaxed the lowest few of those, and each charge's shape at the next. r²SCAN+rVV10 also tried HSE06's lowest. rev-vdW-DF2 relaxed only r²SCAN+rVV10's lowest, or failing that HSE06's. Each of these three functionals has its own lattice, which is held. Forces were brought under 0.025 eV/Å. The charges from −2 to +2 were tried. The screened hybrid is a single point on HSE06's structure. It is r²SCAN with a share of exact exchange that follows the sheet's calculated screening, from 6% at short range to 100% at long range. Spin–orbit coupling is only in the values that name it, which are single points with any moment along the normal. Each listed charge's lowest state in the main cell was tested by our DFT code's search for lower electronic states. A charged cell is corrected to a lone defect by our own form of the dielectric-slab correction (after Komsa and others, Phys. Rev. X 4, 031044), with r²SCAN+rVV10's static polarisabilities and the far atoms' potentials.", "lab_check_and_known_error": "This kind missed its lab check for levels, sites and ionisation energies, and passed it for the type of doping. The levels were measured by tunnelling in Mo and W dichalcogenides on substrates, while these sheets are free, and are themselves uncertain by 0.1 to 0.35 eV. With spin–orbit shifts added, HSE06's one-electron levels missed 21 measured depths by 0.30 eV on average (14% of the gap, against a mark of 10%), mostly by being shallower, and ordered 87% of clearly different pairs rightly. Its charge transition levels missed 12 by 0.29 eV (15%), the screened hybrid's by 0.27 (14%), and both ordered only 55% rightly. HSE06 had the measured type of doping in 24 of 26 cases, and the site, shape or spin in 10 of 14, some of them measured on thicker crystals, and two hosts' ionisation energies missed by 3% on average. Before doubtful measurements were set aside those were 25 of 29, 10 of 15 and, for three hosts, 6%. No formation energy was checked against a measurement. In r²SCAN+rVV10, and mostly in Mo and W dichalcogenides, a cell about twice as large moved formation energies and levels by 0.02 eV on average (under 1% of the mean energy or gap), though a shallow carrier's can move by 0.2. In that functional VASP repeated 49 formation energies to 0.02 eV on average (0.7% of their mean size), and 99 levels to under 0.01 eV (0.3% of the gap). In 59 cases from across this kind, a search with three times the starts found an HSE06 state that was over 0.1 eV lower (4% of a typical gap) at 10 of 195 charges, by up to 0.85 eV, though at none in a Mo or W dichalcogenide.", "definitions": "A defect counts as named while its guests stay near their sites and no other atom leaves its own by most of a bond. Other defects of the same atoms, such as swaps, weren't searched in full. Charge transition levels are thermodynamic, between the lowest shapes and spins found at each charge, and include the weakly screened energy of charging a sheet in vacuum. Of the band gaps, only the screened hybrid's and G₀W₀'s have that energy too, so a level just beyond another method's edge (a negative depth) can be inside a free sheet's gap. The screened hybrid's depths can be a few tenths of an eV too large, as its gap is mostly wider than G₀W₀'s and lacks spin–orbit coupling. A substrate or a dielectric would narrow the gap, and make donors and acceptors shallower. A carrier spreads over the cell if its mean weight on the outer half of the atoms is over 60% of that on all. A charge that is only such a carrier isn't counted, and a method that doesn't hold a charge has no value for its levels. A defect that is positive at mid-gap acts as a donor, and one that is negative as an acceptor, while a neutral one may still be a deep trap. There two charges are given where a level lies within 0.1 eV, and a neutral defect's spread carrier counts as given up. The screening length is 2π times the in-plane polarisability. One-electron levels are Kohn–Sham eigenvalues above that method's valence band, aligned by the far atoms with no charge correction. They're among the ten bands on either side of the last filled one, less those that spread over the cell. Without spin or spin–orbit coupling each holds two electrons. HSE06's solid reservoirs have r²SCAN+rVV10's cells, which are scaled to its own minimum unless they hold layers, chains or molecules. In a limit that is rich in one of the host's elements, the monolayer sets the other's, and no further compound is considered. A method in which the monolayer is unstable against its elements has no such limits. Heights count from the bent sheet, and nearest atoms are in Å from the defect's middle, with z along the normal. Moments are Hirshfeld's. A small v is a vacancy.", "notes": ["At the charge +2, r²SCAN+rVV10 didn't hold a further hole at the defect.", "At the charge -1, r²SCAN+rVV10 didn't hold a further electron at the defect.", "At the charge -2, r²SCAN+rVV10 didn't hold a further electron at the defect."], "host_values": {"lattice_constants_Å": {"HSE06": [3.281], "r²SCAN+rVV10": [3.304], "rev-vdW-DF2": [3.304]}, "bonds_in_HSE06_Å": {"Mo–Se": [2.51]}, "band_gap_eV": {"HSE06": 1.98, "screened hybrid": 2.44, "r²SCAN+rVV10": 1.57, "rev-vdW-DF2": 1.49, "r²SCAN+rVV10 with spin–orbit coupling": 1.46, "G₀W₀ from r²SCAN, on HSE06's structure": 2.18}, "valence_band_from_the_vacuum_eV": {"HSE06": -5.72, "screened hybrid": -5.99, "r²SCAN+rVV10": -5.58, "rev-vdW-DF2": -5.53, "r²SCAN+rVV10 with spin–orbit coupling": -5.48}, "static_screening_length_in_r²SCAN+rVV10_Å": 49.5, "carriers_trapped_by_the_perfect_sheet": {"about": "In the same cells and methods, the sheet with no defect was searched for a pair of holes or of electrons that traps itself, from joined atoms and broken bonds, and in HSE06 for a single carrier, from a few distortions. A positive depth means that they are lower trapped than in the band, and a negative one that the state is metastable. No barrier to trapping was calculated, and none of this was checked against a measurement.", "states": [{"carriers": "an electron", "structure_in_HSE06": "No bond is made or broken. The largest moment is 0.53 μB, on Mo.", "transition": "(0/-1)", "below_the_conduction_band_eV": {"HSE06": -0.29, "screened hybrid": -0.07}}]}, "formation_energy_eV_per_formula_unit": {"HSE06": -2.31, "r²SCAN+rVV10": -2.05, "rev-vdW-DF2": -1.85}}, "formation_energy_when_neutral_eV": {"caution": "Some of these results are doubtful; see the notes after them.", "from bcc Rb": {"HSE06": -0.58, "r²SCAN+rVV10": -0.95, "rev-vdW-DF2": -0.67}, "notes_on_the_results": {"caution": ["The defect overlaps its images, so this value depends on the cell's size. In r²SCAN+rVV10 it moves by +0.16 eV from Γ to the zone's boundary. In r²SCAN+rVV10 and rev-vdW-DF2 a carrier spreads over the cell, unlike in HSE06."]}}, "energy_released_as_the_free_neutral_atom_joins_the_sheet_eV": {"HSE06": 1.32, "r²SCAN+rVV10": 1.77, "rev-vdW-DF2": 1.41}, "charge_with_the_Fermi_level_at_mid_gap": {"HSE06": "+1", "screened hybrid": "+1", "r²SCAN+rVV10": "+1", "rev-vdW-DF2": "+1"}, "charges_stable_within_the_gap": {"HSE06": [1, 0], "screened hybrid": [1, 0]}, "charge_transition_levels": [{"transition": "(+1/0)", "caution": "Some of these results are doubtful; see the notes after them.", "from_the_vacuum_eV": {"HSE06": -4.17, "screened hybrid": -4.2, "r²SCAN+rVV10": -4.35, "rev-vdW-DF2": -4.36, "r²SCAN+rVV10 with spin–orbit coupling": -4.34}, "above_the_valence_band_eV": {"HSE06": 1.55, "screened hybrid": 1.79, "r²SCAN+rVV10": 1.23, "rev-vdW-DF2": 1.17, "r²SCAN+rVV10 with spin–orbit coupling": 1.14}, "below_the_conduction_band_eV": {"HSE06": 0.42, "screened hybrid": 0.65, "r²SCAN+rVV10": 0.34, "rev-vdW-DF2": 0.32, "r²SCAN+rVV10 with spin–orbit coupling": 0.33}, "notes_on_the_results": {"caution": ["The defect overlaps its images, so this value depends on the cell's size. In r²SCAN+rVV10 it moves by +0.16 eV from Γ to the zone's boundary. In the screened hybrid, r²SCAN+rVV10, rev-vdW-DF2 and r²SCAN+rVV10 with spin–orbit coupling a carrier spreads over the cell, unlike in HSE06."]}}], "agreement_of_the_methods": "HSE06, r²SCAN+rVV10 and rev-vdW-DF2 agree on the sign of the formation energy from the elements, and span 0.37 eV, or 39% of the largest. HSE06, screened hybrid, r²SCAN+rVV10 and rev-vdW-DF2 agree on its charge at mid-gap. From the vacuum, the 4 functionals' (+1/0) levels span 0.19 eV, or 10% of HSE06's gap.", "states": [{"charge": 1, "method": "HSE06", "net_spin_μB": 0, "structure": "One Rb lies 2.95 Å beyond the sheet's outer plane of atoms, in line with a site of Mo along the normal, with 3 Se at 3.51 Å.", "Bader_charges_e": ["Rb +0.92"], "one_electron_levels_in_the_gap_eV": {"HSE06": [], "r²SCAN+rVV10 with spin–orbit coupling": []}, "charge_correction_eV": 1.12, "nearest_atoms": ["Rb 0.00 0.00 4.61", "Se 0.00 1.91 1.65", "Se 1.65 -0.96 1.66", "Se -1.65 -0.96 1.66", "Mo 0.00 0.00 0.02"]}, {"charge": 0, "method": "HSE06", "net_spin_μB": 1, "structure": "One Rb lies 2.77 Å beyond the sheet's outer plane of atoms, in line with a site of Mo along the normal, with 3 Se at 3.38 Å and 1 Mo at 4.41 Å.", "largest_moments_μB": ["Mo 0.42", "Mo 0.08", "Mo 0.08", "Mo 0.08", "Mo 0.07", "Mo 0.07", "Mo 0.07"], "Bader_charges_e": ["Rb +0.89"], "one_electron_levels_in_the_gap_eV": {"HSE06": ["1.67: up, filled, 81% on Mo, 19% on Se"], "r²SCAN+rVV10 with spin–orbit coupling": []}, "nearest_atoms": ["Rb 0.00 0.00 4.42", "Se 0.00 1.92 1.64", "Se -1.66 -0.96 1.64", "Se 1.67 -0.96 1.64", "Mo 0.00 0.00 0.01"], "next_states_found": [{"higher_by_eV": {"HSE06": 0.03}, "net_spin_μB": 1, "structure": "One Rb lies 2.79 Å beyond the sheet's outer plane of atoms, in a hollow, with 3 Se at 3.40 Å."}]}], "lowest_neutral_shapes_of_the_search": [{"method": "r²SCAN+rVV10, roughly, in the small cell", "above_the_lowest_eV": 0.0, "net_spin_μB": 1, "structure": "One Rb lies 2.69 Å beyond the sheet's outer plane of atoms, in line with a site of Mo along the normal, with 3 Se at 3.31 (×2) and 3.34 Å and 1 Mo at 4.34 Å."}, {"method": "r²SCAN+rVV10, roughly, in the small cell", "above_the_lowest_eV": 0.04, "net_spin_μB": 1, "structure": "One Rb lies 2.69 Å beyond the sheet's outer plane of atoms, in a hollow, with 3 Se at 3.29 and 3.33 (×2) Å."}], "run_times": ["r²SCAN+rVV10 single point in our DFT code (48 atoms): 16 s on 4 vCPUs (AMD EPYC).", "r²SCAN+rVV10 rough relaxations of the search, up to eight in turn, in our DFT code, 14 runs (49 atoms): 51 to 10,877 s each on 4 vCPUs (AMD EPYC 9755).", "relaxations with a learned potential, and not DFT (49 atoms): 2 s on one shared H100.", "r²SCAN+rVV10 single point in our DFT code, 4 runs (108 to 109 atoms): 37 to 266 s each on 16 vCPUs (AMD EPYC, AMD EPYC 9755).", "r²SCAN+rVV10 relaxation in our DFT code, 9 runs (109 atoms): 92 to 1,810 s each on 16 vCPUs (AMD EPYC 9755).", "HSE06 single point in our DFT code (108 atoms): 18 s on one H200.", "HSE06 relaxation in our DFT code, 7 runs (109 atoms): 12 to 42 s each on one H100.", "HSE06 search for a lower electronic state in our DFT code, 3 runs (109 atoms): 59 to 100 s each on one H100.", "r²SCAN+rVV10 search for a lower electronic state in our DFT code, 4 runs (109 atoms): 747 to 2,466 s each on 16 vCPUs (AMD EPYC 9755).", "screened hybrid single point in our DFT code (108 atoms): 23 s on one H200.", "screened hybrid single point with a search for a lower electronic state in our DFT code, 2 runs (109 atoms): 42 to 150 s each on one H100.", "rev-vdW-DF2 single point in our DFT code (108 atoms): 30 s on 16 vCPUs (AMD EPYC).", "rev-vdW-DF2 relaxation with a search for a lower electronic state in our DFT code, 2 runs (109 atoms): 110 to 477 s each on 16 vCPUs (AMD EPYC 9755).", "r²SCAN+rVV10 spin–orbit single point in our DFT code (108 atoms): 14 s on one H200.", "r²SCAN+rVV10 spin–orbit single point with a search for a lower electronic state in our DFT code, 2 runs (109 atoms): 21 to 63 s each on one H100."]}